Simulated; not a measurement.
{"formula": "In(TeO3)F", "space_group": "P2_1/c", "property": "Seebeck coefficient against doping and temperature", "of": {"carriers": "electrons"}, "method": {"name": "Boltzmann equation at a constant relaxation time, on HSE06's bands with spin–orbit coupling, as our own script fitted them to its levels and r²SCAN's", "program": "The DFT code and BoltzTraP2 26.3.1", "known_error": "In our only tests with gaps over 1 eV in r²SCAN, on three oxides and TiCoSb, whose gaps reach 2.2 eV, it fell short of all 14 measured coefficients, typically by a third. Our checks add no k-points between the lines that a note describes, so a value can occasionally be off by several times what they show, above all where many bands cross near an edge, as in a supercell."}, "notes": ["Each mass is that of one parabolic band with as many electrons and the same conductivity or Seebeck coefficient.", "The values without an axis are for grains of all orientations side by side. In so low a symmetry the axes are the conductivity's principal ones, which are found anew at each doping and temperature.", "While one sign of carrier conducts, the coefficient depends on how the relaxation time changes with energy, and not on its length. The second set of values has scattering in proportion to the density of states, which in doped crystals missed measurements by more, nearly always falling short, and sometimes had the wrong sign.", "The highest power factor is sought among the dopings of 10¹⁷ to 10²¹ per cm³ that give the coefficient the carriers' own sign, and leave the Fermi level within 0.5 eV of the gap.", "Doping only moves the Fermi level in the static crystal's bands, which is crude at 10²¹ per cm³. Phonon drag and polarons are left out, and whether the crystal can be so doped or so heated isn't calculated.", "The remaining notes are on the crystal's structure and ground state.", "The gap in r²SCAN+rVV10 is typically 20 to 30% too narrow, by our tests."], "values": {"net_doping_per_cm3": [1e+18, 1e+19, 1e+20, 1e+21], "seebeck_coefficient_microvolt_per_K": {"300 K": [-592, -395, -206, -56], "600 K": [-676, -478, -282, -102], "900 K": [-720, -522, -324, -136]}, "seebeck_coefficient_with_scattering_by_density_of_states_microvolt_per_K": {"300 K": [-543, -346, -168, -36], "600 K": [-638, -440, -246, -71], "900 K": [-682, -484, -287, -101]}, "seebeck_coefficient_by_axis_microvolt_per_K": {"best conducting": {"300 K": [-593, -396, -205, -51], "600 K": [-668, -470, -274, -98], "900 K": [-712, -513, -317, -137]}, "second": {"300 K": [-604, -406, -217, -59], "600 K": [-688, -490, -294, -99], "900 K": [-725, -526, -328, -121]}, "third": {"300 K": [-573, -376, -191, -65], "600 K": [-677, -479, -286, -120], "900 K": [-735, -537, -341, -160]}}, "conductivity_over_relaxation_time_1e18_per_ohm_m_s": {"300 K": [0.02, 0.2, 2.0, 18], "600 K": [0.019, 0.19, 1.8, 17], "900 K": [0.017, 0.17, 1.7, 16]}, "conductivity_over_relaxation_time_by_axis_1e18_per_ohm_m_s": {"best conducting": {"300 K": [0.033, 0.33, 3.2, 28], "600 K": [0.03, 0.3, 2.9, 25], "900 K": [0.026, 0.26, 2.6, 23]}, "second": {"300 K": [0.017, 0.17, 1.6, 17], "600 K": [0.017, 0.17, 1.7, 16], "900 K": [0.016, 0.16, 1.6, 15]}, "third": {"300 K": [0.011, 0.11, 1.0, 8.9], "600 K": [0.0096, 0.095, 0.93, 9.0], "900 K": [0.0092, 0.092, 0.91, 9.0]}}, "fermi_level_above_the_conduction_band_bottom_eV": {"300 K": [-0.11, -0.05, 0.01, 0.16], "600 K": [-0.28, -0.16, -0.04, 0.15], "900 K": [-0.47, -0.29, -0.11, 0.12]}, "conductivity_mass_in_electron_masses": {"300 K": [1.4, 1.4, 1.4, 1.6], "600 K": [1.5, 1.5, 1.5, 1.7], "900 K": [1.6, 1.6, 1.6, 1.8]}, "seebeck_mass_in_electron_masses": {"300 K": [2.2, 2.2, 2.2, 1.9], "600 K": [2.1, 2.1, 2.0, 1.9], "900 K": [1.9, 1.9, 1.9, 1.8]}, "highest_power_factor_over_relaxation_time_1e10_W_per_m_K2_s": {"300 K": 9.2, "600 K": 20, "900 K": 30}, "doping_at_that_power_factor_per_cm3": {"300 K": 2e+20, "600 K": 4e+20, "900 K": 7e+20}, "seebeck_coefficient_at_that_power_factor_microvolt_per_K": {"300 K": -147, "600 K": -161, "900 K": -169}, "gap_of_these_bands_eV": 4.83}, "structure": {"cell": {"a": 8.135, "b": 5.359, "c": 7.87, "beta": 88.37}, "sites": [["In", "4e", 0.1379, 0.2276, 0.3238], ["Te", "4e", 0.2974, 0.706, 0.1359], ["O", "4e", 0.0988, 0.5994, 0.668], ["O", "4e", 0.161, 0.0766, 0.5695], ["O", "4e", 0.2707, 0.5656, 0.3576], ["F", "4e", 0.3777, 0.051, 0.2781]], "relaxed_in": "r²SCAN+rVV10", "starting_structure": "a measured one from the Crystallography Open Database"}, "ground_state": {"method": "r²SCAN+rVV10", "program": "dft", "energy_above_hull_meV_per_atom": 0, "magnetic_order": "none"}, "notes_on_the_results": {"notes": ["The bands are r²SCAN's, corrected by a fit to HSE06's own levels at 36 k-points. Near the edges the fit misses a point that is left out of it by about 2 meV, on average.", "The bands have a gap of 4.83 eV, against a gap of 3.98 eV in r²SCAN with spin–orbit coupling.", "Within 0.3 eV of their bottom, the conduction bands have minima at a point near k = (0.5, 0.18, 0) (2 valleys). Here k is in the reciprocal axes of the conventional cell. Valleys with a barrier of under 15 meV between them count as one. Where two bands cross, the interpolation can make the crossing look like a valley.", "The sums count the calculated bands' states within 1.2 eV of the band edges, with BoltzTraP2's limit on the Fermi function's argument (fd._FD_XMAX) set to 60. For the second set, our script finds the mean squared velocity at each energy in bins of 0.005 meV, on up to eight randomly shifted k-meshes.", "BoltzTraP2 interpolated the bands from 473 k-points that symmetry leaves distinct, and misses further points near the edges by about 1 meV. The crystal's lattice planes lie up to 8.1 Å apart, so each k-point near a band edge was put on a line of 12 across the zone, at right angles to those planes. As a check, the sums were repeated with lines of half as many, and with a Fourier series that is smoother from one line to the next, each time with other random shifts. That changes the given tables of Seebeck coefficients and conductivities by 2% or less, with a coefficient's size taken as at least 86 μV/K and at most 500."]}, "run_times": {"this_property": ["r²SCAN single point (24 atoms, 24 k-points): 13 s on 4 vCPUs (AMD EPYC).", "r²SCAN single point (24 atoms, 120 k-points): 9 s on 16 vCPUs (AMD EPYC).", "r²SCAN single point with band energies, 2 runs (24 atoms, 24 k-points): 7 s (bands at 32 k-points) and 13 s (bands at 89 k-points) on 16 vCPUs (AMD EPYC).", "r²SCAN+SOC single point with band energies, 6 runs (24 atoms, 24 k-points): from 16 s (bands at 6 k-points) to 72 s (bands at 65 k-points) on 16 vCPUs (AMD EPYC), summing to 4.4 min.", "Gaussian-process model of a hybrid's correction to the bands, 3 runs: 1 to 2 s each on 4 vCPUs (Intel Xeon), summing to 5 s.", "HSE06+SOC single point with band energies, 4 runs (24 atoms, 12 k-points, light settings): from 74 s to 2.3 min (both of those: bands at 9 k-points) on 32 vCPUs, summing to 6.2 min.", "r²SCAN+SOC single point with band energies, 4 runs (24 atoms, 24 k-points): from 74 s to 3.9 min (both of those: bands at 69 k-points) on 16 vCPUs (Intel Xeon), summing to 9.9 min.", "BoltzTraP2, band interpolation and Boltzmann transport, 3 runs (24 atoms, 12 bands): from 11 s to 12 s (both of those: 473 irreducible k-points) on 4 vCPUs (AMD EPYC), summing to 34 s.", "BoltzTraP2, band interpolation and search for valleys (24 atoms, 12 bands, 204 irreducible k-points): 2 s on 4 vCPUs (AMD EPYC).", "Together these used 7.3 vCPU-hours."]}}